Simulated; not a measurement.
{"formula": "Pr2NiCoO6", "space_group": "R-3", "property": "relaxed structure and formation energy", "method": {"name": "r²SCAN+U (U = 2.4 eV on Ni and 2.3 eV on Co)", "program": "our DFT code", "known_error": "On oxides and halides with a U in our tests, it missed measured formation enthalpies by 0.03 eV per atom and volumes by 1% on average. Its competing phases and elements may have used any of our builds. Put on one zero, their energies agreed within 0.13 meV per atom in nine of ten, but about one magnetic run in fifty ended in another state."}, "notes": ["A learned potential took the relaxation's first steps, and DFT finished it. No distortion of lower symmetry was looked for, except any that an order of spins or orbitals brings, so the crystal may be unstable against one.", "The hull is built from a list of measured and predicted phases of these elements, in the same method. Most of those were relaxed by a learned potential and then loosely by DFT, which in a few left the potential's cell as it was.", "The energies of the metals with a U, and of O₂, F₂ and Cl₂, each have a shift that is fitted to measured formation enthalpies.", "Through its 9 O, Pr shares faces with 1 Ni and 1 Co, edges with 6 Pr, 3 Ni and 3 Co, and corners with 6 Pr. Through its 6 O, Ni shares faces with 2 Pr, edges with 6 Pr, and corners with 6 Co. Through its 6 O, Co shares faces with 2 Pr, edges with 6 Pr, and corners with 6 Ni.", "The formation energy is relative to double hcp Pr, Ni's fitted energy, Co's fitted energy and O₂'s fitted energy.", "Pr is calculated as trivalent, with its 4f electrons held in the core, so their moment and levels are left out. Its PAW file is pslibrary's, regenerated with an added f projector that was set by agreement with VASP.", "Holding 4f in the core leaves false steps in formation energy from one lanthanide to the next. In our tests against measurement, and relative to La₂O₃, the sesquioxides in plain r²SCAN are bound too weakly by 0.4 eV for each Pr, 0.25 for Nd and 0.1 for Sm, and too strongly by up to 0.1 for Tb to Er and 0.2 for Tm. Gd's and Lu's, with 4f in the valence, are 0.15 and 0.2 too weak on that scale. The steps are smaller in alloys. The energy above the hull mostly cancels these steps. A frozen 4f shell overstates the lanthanides' contraction. In our r²SCAN tests against measured cells, insulators' volumes were typically 2% too large with Pr or Nd and 1 to 2% too small with Dy to Tm, against 0.5% too large with Y, La or Lu. Pr's filled 4f level can really lie above the anions' bands, and narrow the gap greatly. Pr₂O₃'s measured optical gap is 3.9 eV (quoted by Boust et al., arXiv:2110.00400), while in our test HSE06 gave 5.3 with Pr's 4f shell frozen.", "In our tests on oxides, the gap in r²SCAN with a U missed measured ones by 0.5 eV on average, and was about as often too wide as too narrow.", "r²SCAN+U can choose the wrong magnetic order, or give one to a crystal that really has none."], "caution": "Some of these results are doubtful; see the notes after them.", "values": {"formation_energy_eV_per_atom": -2.463, "energy_above_hull_meV_per_atom": 0, "band_gap_eV": 0.63, "gap_is_direct": false, "least_direct_gap_eV": 1.1, "density_g_per_cm3": 7.3, "volume_Å3_per_atom": 11.27, "magnetic_order_without_4f_moments": "ferromagnetic", "kind_of_order_is_decided_in_this_method": true, "net_moment_without_4f_moments_μB_per_formula_unit": 3.0, "dimensions_of_bonding": 3, "is_polar": false, "nearest_neighbours_Å": {"Co–O": 1.9, "Ni–O": 2.0, "Pr–O": 2.4}, "neighbours": {"Pr": "9 O (3 at 2.40, 3 at 2.67 and 3 at 2.73 Å) [3 more O at 3.09 Å]", "Ni": "6 O at 2.00 Å [NiO₆ octahedron, angles 87 to 93°]", "Co": "6 O at 1.90 Å [CoO₆ octahedron]", "O": "1 Co at 1.90 Å, 1 Ni at 2.00 Å (Co–O–Ni 160°) and 3 Pr (1 at 2.40, 1 at 2.67 and 1 at 2.73 Å)"}, "shortest_distances_of_other_pairs_Å": {"Pr–Co": 3.23, "Pr–Ni": 3.25, "Pr–Pr": 3.83, "Ni–Co": 3.84}, "lowest_mixture_of_other_formulas": [{"formula": "PrCoO3", "space_group": "Pnma", "share_of_atoms": 0.5, "formation_energy_eV_per_atom": -2.485, "structure_is_from": "the Materials Project"}, {"formula": "PrNiO3", "space_group": "Pnma", "share_of_atoms": 0.5, "formation_energy_eV_per_atom": -2.415, "structure_is_from": "the Materials Project"}], "energy_above_that_mixture_meV_per_atom": -12}, "structure": {"cell": {"a": 5.488, "c": 12.966}, "sites": [["Pr", "6c", 0, 0, 0.2506], ["Ni", "3a", 0, 0, 0], ["Co", "3b", 0, 0, 0.5], ["O", "18f", 0.0119, 0.4432, 0.2491]], "relaxed_in": "r²SCAN+U (U = 2.4 eV on Ni and 2.3 eV on Co)", "before_relaxation": {"source": "a calculated one from the Alexandria database", "space_group": "R-3", "cell": {"a": 5.539, "c": 13.001}, "sites": [["Pr", "6c", 0, 0, 0.2514], ["Ni", "3a", 0, 0, 0], ["Co", "3b", 0, 0, 0.5], ["O", "18f", 0.0148, 0.4389, 0.2492]]}}, "notes_on_the_results": {"notes": ["Another structure of this formula, one built by analogy with a form of Nd₂NiCoO₆, in space group P2_1/c, lies 1 meV per atom below the crystal, which counts as a tie, and has nearly the same volume.", "The relaxed crystal is itself among the listed phases, one built by analogy with a form of La₂NiCoO₆.", "Occupations of the d shells' natural orbitals, out of 1 for each spin, with U = 2.3 eV on Co and 2.4 eV on Ni: Ni, majority 1.00 × 3, 0.95 × 2 and minority 0.99 × 3, 0.18 × 2; Co, majority 1.00 × 3, 0.65 × 2 and minority 0.99 × 2, 0.32 × 2, 0.16.", "The electrons with a U may settle in several states, and this is the lowest that a search found in this cell.", "The band gap is indirect, from the zone-boundary point k = (0.5, 0, 0.5) to a point near k = (0, 0.4, 0.8). Both edges of the gap belong to the majority spin. The least direct gap within one spin lies at the zone-boundary point k = (0.5, 0, 0.5). Here k is in the reciprocal axes of the conventional cell."]}, "run_times": {"relaxation_and_ground_state": ["The learned potential PET-OMat, first guess at the structure, which DFT may not use (10 atoms): 9 s on 4 vCPUs (Intel Xeon).", "Our DFT code, r²SCAN+U single point, 20 runs: from 9 s (10 atoms, 5×5×5 k-mesh, light settings) to 39 s (10 atoms, 4×4×4 k-mesh, spin-polarised) on 4 vCPUs (Intel Xeon), summing to 6.6 min.", "Our DFT code, r²SCAN+U single point, 13 runs (spin-polarised): from 6 s (10 atoms, 8×8×8 k-mesh) to 61 s (20 atoms, 180 k-points) on 16 vCPUs, summing to 6.5 min.", "Our DFT code, r²SCAN+U search for the lowest filling of the orbitals, 3 runs (10 atoms, 3×3×3 k-mesh, spin-polarised, light settings): 11 to 46 s each on 4 vCPUs (Intel Xeon), summing to 99 s.", "Our DFT code, r²SCAN+U relaxation, 7 runs: from 5 s (10 atoms, 162 k-points, spin-polarised, 2 steps) to 55 s (40 atoms, 30 k-points, spin-polarised, 5 steps) on 16 vCPUs, summing to 2.7 min.", "Our DFT code, r²SCAN+U relaxation (10 atoms, 162 k-points, 6 steps): 28 s on 4 vCPUs (Intel Xeon).", "Our DFT code, r²SCAN+U single point with band energies, 2 runs (10 atoms, 8×8×8 k-mesh, spin-polarised): 10 s (bands at 37 k-points) and 22 s (bands at 174 k-points) on 16 vCPUs (Intel Xeon).", "Together these used 3.2 vCPU-hours."]}}